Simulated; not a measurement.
{"formula": "CaLaAlO4", "space_group": "I4mm", "property": "effective masses", "method": {"name": "r²SCAN without spin–orbit coupling or phonons, as the bare bands' conductivity masses, averaged over each edge's carriers at 300 K", "program": "The DFT code and BoltzTraP2 26.3.1", "known_error": "In our tests against HSE06 with spin–orbit coupling, r²SCAN's mean masses were 8% off for the electrons of 12 semiconductors and 13% off for the holes of nine, which were mostly too light."}, "notes": ["A carrier's mass is the harmonic mean over directions.", "The distance to the next band is the least at one k-point, among the states within 0.1 eV of the edge.", "Values are capped at 50 mₑ. A heavier mass is only rough, and the interpolation's noise can make it far too light.", "Coordinates of k are in the reciprocal axes of the conventional cell.", "The remaining notes are on the crystal's structure and ground state.", "The gap in r²SCAN is typically 20 to 30% too narrow, by our tests."], "structure": {"cell": {"a": 3.701, "c": 12.346}, "sites": [["Ca", "2a", 0, 0, 0], ["La", "2a", 0, 0, 0.2844], ["Al", "2a", 0, 0, 0.6285], ["O", "2a", 0, 0, 0.4765], ["O", "2a", 0, 0, 0.8103], ["O", "4b", 0, 0.5, 0.1407]], "relaxed_in": "r²SCAN", "starting_structure": "a calculated one, made by putting other elements into a structure from the Materials Project or the Crystallography Open Database and relaxing it with the learned potential PET-OMat"}, "values": {"electron_mass_mₑ": 0.68, "electron_masses_by_direction_mₑ": {"in the ab plane": 0.59, "along c": 1.0}, "electron_density_of_states_mass_mₑ": 0.69, "effective_density_of_conduction_states_at_300_K_per_cm3": 1.4e+19, "conduction_bottom_at": "zone-boundary point k = (0, 0, 1)", "distance_to_the_next_conduction_band_eV": 1.67, "hole_mass_mₑ": 1.5, "hole_masses_by_direction_mₑ": {"in the ab plane": 1.0, "along c": "over 50"}, "hole_density_of_states_mass_mₑ": 3.6, "effective_density_of_valence_states_at_300_K_per_cm3": 1.7e+20, "valence_top_at": "zone-boundary point k = (0.5, 0.5, 0.5)", "distance_to_the_next_valence_band_eV": 0.38}, "ground_state": {"method": "r²SCAN", "program": "dft", "energy_above_hull_meV_per_atom": 29, "magnetic_order": "none"}, "notes_on_the_results": {"notes": ["Holes, whose edge lies at the zone-boundary point k = (0.5, 0.5, 0.5): 1.00 mₑ in the ab plane and 3200 along c, with a harmonic mean of 1.50. Their density-of-states mass, with all bands and valleys, is 3.58 mₑ. At the edge's own wavevector, the next band lies 0.62 eV lower. Among the states within 0.1 eV of the edge, that vertical distance falls to about 0.38 eV."]}, "run_times": {"this_property": ["r²SCAN single point with band energies, 6 runs (7 atoms, 100 k-points): from 9 s (bands at 1 k-point) to 22 s (bands at 248 k-points) on 4 vCPUs (AMD EPYC), summing to 92 s.", "BoltzTraP2, band interpolation and Boltzmann transport (7 atoms, 4 bands, 524 irreducible k-points): 10 s on 4 vCPUs (Intel Xeon).", "Together these used 6.8 vCPU-minutes."]}}